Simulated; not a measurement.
{"formula": "CsTl(HF2)2", "space_group": "I422", "property": "effective masses", "method": {"name": "r²SCAN without spin–orbit coupling or phonons, as the bare bands' conductivity masses, averaged over each edge's carriers at 300 K", "program": "The DFT code and BoltzTraP2 26.3.1", "known_error": "Without spin–orbit coupling, masses in compounds of Tl, Pb, Bi, Po or At can be far off, and in our tests on two lead chalcogenides were about four times the measured ones or more."}, "notes": ["A carrier's mass is the harmonic mean over directions.", "The distance to the next band is the least at one k-point, among the states within 0.1 eV of the edge.", "Spin–orbit coupling on its heavy atoms can change the masses markedly.", "Coordinates of k are in the reciprocal axes of the conventional cell.", "The remaining notes are on the crystal's structure and ground state.", "Without spin–orbit coupling, the gap in r²SCAN of a halide of Tl or Pb is typically about 10% too narrow.", "With spin–orbit coupling a gap in r²SCAN is usually too narrow, so it needn't be nearer the real one than the gap without."], "values": {"electron_mass_mₑ": 1.4, "electron_masses_by_direction_mₑ": {"in the ab plane": 1.2, "along c": 1.7}, "electron_density_of_states_mass_mₑ": 3.7, "effective_density_of_conduction_states_at_300_K_per_cm3": 1.8e+20, "conduction_bottom_at": "zone-boundary point k = (0.5, 0, 0.5)", "distance_to_the_next_conduction_band_eV": 0.59, "hole_mass_mₑ": 1.4, "hole_masses_by_direction_mₑ": {"in the ab plane": 2.0, "along c": 0.89}, "hole_density_of_states_mass_mₑ": 1.5, "effective_density_of_valence_states_at_300_K_per_cm3": 4.4e+19, "valence_top_at": "zone-boundary point k = (0, 0, 1)", "distance_to_the_next_valence_band_eV": 1.31}, "structure": {"cell": {"a": 5.962, "c": 7.569}, "sites": [["Cs", "2a", 0, 0, 0], ["Tl", "2b", 0, 0, 0.5], ["H", "4d", 0, 0.5, 0.25], ["F", "8j", 0.1351, 0.6351, 0.25]], "relaxed_in": "r²SCAN", "starting_structure": "a calculated one from the Open Quantum Materials Database"}, "ground_state": {"method": "r²SCAN", "program": "dft", "energy_above_hull_meV_per_atom": 15, "magnetic_order": "none"}, "run_times": {"this_property": ["r²SCAN single point with band energies (8 atoms, 75 k-points, bands at 46 k-points): 9 s on 4 vCPUs (Intel Xeon).", "r²SCAN single point with band energies, 4 runs (8 atoms, 75 k-points): from 11 s (bands at 252 k-points) to 24 s (bands at 320 k-points) on 16 vCPUs (Intel Xeon), summing to 59 s.", "BoltzTraP2, band interpolation and Boltzmann transport (8 atoms, 2 bands, 515 irreducible k-points): 6 s on 4 vCPUs (AMD EPYC).", "Together these used 17 vCPU-minutes."]}}